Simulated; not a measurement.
{"formula": "Sr2Pd6Ge", "space_group": "Fm-3m", "property": "optical response and colour of a metal", "method": {"name": "r²SCAN", "program": "dft", "known_error": "In our tests on 21 metals, its reflectance near 633 nm missed the measured one by 4 percentage points in the median, but by 19 to 28 in copper, TiN and AuAl₂, and in an earlier test by 38 in VN."}, "notes": ["The spectrum is that of independent particles, without local fields or spin–orbit coupling. The free electrons' damping isn't calculated, but taken as 0.1 eV. The transitions between bands are smeared by 0.1 eV, and their lifetimes, which would smooth peaks and dips, are left out.", "A reflectance is a flat surface's at normal incidence, and the colour is that of its mirror reflection in daylight. They and ε are means over polarisations. The film is free-standing and has that mean ε, and the sunlight is AM1.5G. The sphere is far smaller than the wavelength, and a value for a range is a mean over photon energy. The dip is the lowest clear local minimum from 390 to 750 nm, and its place is only rough.", "The lowest plasmon is taken as the first energy at which ε₁ rises through zero with an ε₂ under 2, or under 5 if that zero is sharp. The strongest peak of energy loss can lie far higher. Over 8 eV ε₁ often grazes zero, so the plasmon can be many eV wide, and another zero could have counted. Its energy hasn't been tested against measurement."], "caution": "The crystal's structure or ground state is in some doubt; see the notes after the results.", "values": {"unscreened_plasma_energy_of_free_electrons_eV": 2.19, "lowest_plasmon_eV": 11.07, "interband_onset_eV": null, "reflectance_percent": {"450 nm": 41, "550 nm": 51, "633 nm": 49, "650 nm": 48}, "permittivity_at_633_nm": {"ε1": 0.84, "ε2": 16}, "dip_in_reflectance": {"wavelength_nm": 390, "reflectance_percent": 39}, "interband_ε2": {"0.5 eV": 62, "0.75 eV": 44, "1 eV": 37, "1.25 eV": 28, "1.5 eV": 18, "2 eV": 17, "3 eV": 9.8, "5 eV": 5.2}, "colour_CIELAB": {"L*": 76, "a*": 0, "b*": 9, "C*": 9}, "sunlight_absorbed_by_an_opaque_piece_percent": 46, "daylight_through_a_10_nm_film_percent": 33, "absorption_of_a_small_sphere_in_water_um2_per_um3": {"400 to 700 nm": 21, "700 to 1350 nm": 6.5}, "mean_interband_ε2_from_800_to_2500_nm": 36}, "structure": {"cell": {"a": 8.824}, "sites": [["Sr", "8c", 0.25, 0.25, 0.25], ["Pd", "24e", 0.2755, 0, 0], ["Ge", "4a", 0, 0, 0]], "relaxed_in": "r²SCAN", "starting_structure": "a guess, made by putting other elements into another crystal's structure, and relaxing or resizing it with learned potentials"}, "ground_state": {"method": "r²SCAN", "program": "dft", "energy_above_hull_meV_per_atom": 0, "magnetic_order": "none"}, "notes_on_the_results": {"notes": ["The mean ε₁ first rises through zero at 0.29 eV, but with an ε₂ of 100 that is too damped to count as a plasmon. The lowest zero that is sharp, or has little loss, is the plasmon at 11.07 eV.", "The mean ε₂ of the transitions between bands is already over 1 at 0.3 eV, the lowest energy that is looked at, so no onset is given. A clear window, in which it stays under 1 just above the plasmon, is looked for only where the plasmon lies under 5 eV.", "The absorption of a small sphere of it in water has no strong, clear peak between 0.5 and 5 eV, but rises to 74 μm² per μm³ by 5 eV. The sphere's plasmon needs ε₁ near −3.5 and a small ε₂.", "The remaining notes are on the crystal's structure and ground state.", "Learned potentials relaxed some other structures of this formula and put them higher, and DFT didn't calculate them, so one may still be lower."]}, "run_times": {"this_property": ["r²SCAN single point with independent-particle optics (9 atoms, 7×7×7 k-mesh, 163 bands, k·p interpolation between the k-points): 66 s on 4 vCPUs (AMD EPYC)."]}}